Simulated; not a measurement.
{"formula": "Sr2Au7Ga2", "space_group": "C2/m", "property": "optical response and colour of a metal", "method": {"name": "r²SCAN", "program": "dft", "known_error": "In our tests on 21 metals, its reflectance near 633 nm missed the measured one by 4 percentage points in the median, but by 19 to 28 in copper, TiN and AuAl₂, and in an earlier test by 38 in VN."}, "notes": ["The spectrum is that of independent particles, without local fields or spin–orbit coupling. The free electrons' damping isn't calculated, but taken as 0.1 eV. The transitions between bands are smeared by 0.1 eV, and their lifetimes, which would smooth peaks and dips, are left out.", "A reflectance is a flat surface's at normal incidence, and the colour is that of its mirror reflection in daylight. They and ε are means over polarisations. The film is free-standing and has that mean ε, and the sunlight is AM1.5G. The sphere is far smaller than the wavelength, and a value for a range is a mean over photon energy.", "r²SCAN puts the filled d bands of Au too high, so any transitions from them begin too low, in a true metal by some tenths of an eV.", "The lowest plasmon is taken as the first energy at which ε₁ rises through zero with an ε₂ under 2, or under 5 if that zero is sharp."], "values": {"unscreened_plasma_energy_of_free_electrons_eV": 4.96, "least_unscreened_plasma_energy_over_polarisations_eV": 3.27, "polarisation_of_plasmon_and_onset": "in the direction in which the crystal conducts best", "lowest_plasmon_eV": null, "interband_onset_eV": null, "reflectance_percent": {"450 nm": 58, "550 nm": 65, "633 nm": 68, "650 nm": 69}, "permittivity_at_633_nm": {"ε1": -11, "ε2": 10}, "interband_ε2": {"0.5 eV": 118, "0.75 eV": 61, "1 eV": 30, "1.25 eV": 20, "1.5 eV": 15, "2 eV": 9.9, "3 eV": 5.5, "5 eV": 4.9}, "plasmonic_quality_−ε1/ε2_at_633_nm": 1.0, "colour_CIELAB": {"L*": 84, "a*": 0, "b*": 6, "C*": 6}, "sunlight_absorbed_by_an_opaque_piece_percent": 30, "daylight_through_a_10_nm_film_percent": 39, "width_of_hyperbolic_range_eV": 0.0, "absorption_of_a_small_sphere_in_water_um2_per_um3": {"400 to 700 nm": 28, "700 to 1350 nm": 4.2}, "mean_interband_ε2_from_800_to_2500_nm": 42}, "structure": {"cell": {"a": 10.762, "b": 8.942, "c": 5.545, "beta": 115.44}, "sites": [["Sr", "4g", 0, 0.2504, 0], ["Au", "2c", 0, 0, 0.5], ["Au", "4i", 0.2603, 0, 0.0021], ["Au", "8j", 0.1628, 0.2578, 0.6416], ["Ga", "4i", 0.2627, 0, 0.51]], "relaxed_in": "r²SCAN", "starting_structure": "a calculated one from the Alexandria database"}, "ground_state": {"method": "r²SCAN", "program": "dft", "energy_above_hull_meV_per_atom": 79, "magnetic_order": "none"}, "notes_on_the_results": {"notes": ["The free electrons' plasma energy is 4.96 eV (5.8 along b, 5.4 at 6° from c and 3.3 nearly perpendicular to the bc plane). The plasmon is given for light polarised in the direction in which the crystal conducts best. That polarisation's ε₁ first rises through zero at 8.49 eV, but with an ε₂ of 2.0 that is too damped to count as a plasmon. With such a loss a zero counts only if its width is under a fifth of its energy, and this one's width is 3.50 eV. That polarisation has no plasmon up to 23 eV.", "For light polarised in the direction in which the crystal conducts best, the ε₂ of the transitions between bands is already over 1 at 0.3 eV, the lowest energy that is looked at, so no onset is given.", "At 633 nm, by axis, ε is −19 + 7.6i along b, −11 + 11i at 3° from c and −2.8 + 13i nearly perpendicular to the bc plane. Depending on the polarisation, the reflectance runs from 53 to 85%, a contrast of 33 points by the unrounded values.", "The absorption of a small sphere of it in water has no strong, clear peak between 0.5 and 5 eV, but rises to 77 μm² per μm³ by 5 eV. The sphere's plasmon needs ε₁ near −3.5 and a small ε₂.", "From 3.42 eV to 5.66 eV, ε₁ is negative for one polarisation and positive for another, and that is the widest of several such stretches. But to count as hyperbolic it has to be larger in size than ε₂ in both, and no such range is 0.05 eV wide. Within that stretch it comes nearest at 4.52 eV, where ε is −1.5 + 4.1i along b and 1.7 + 5.3i at 10° from a."]}, "run_times": {"this_property": ["r²SCAN single point with independent-particle optics (11 atoms, 256 k-points, 128-point k-mesh for the optics, 171 bands, k·p interpolation between the k-points): 74 s on 16 vCPUs (Intel Xeon)."]}}